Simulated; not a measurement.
{"formula": "Ba2Si5N8", "space_group": "Pmn2_1", "property": "surface energy and band edges", "of": {"face": "(0 0 1)", "terminations": ["Si, with Ba at 0.27 Å beneath it as cut", "Si, with BaN2 at 0.41 Å beneath it as cut"]}, "method": {"name": "r²SCAN on a slab, with HSE06 for the band edges that are marked so", "program": "dft", "known_error": "In our tests on ten faces, ionisation energies were on average 0.4 eV off in HSE06 and 0.8 in r²SCAN, and up to 1.1 and 1.7 too low (MgO), and seven faces' affinities 0.3 and 0.4 eV off on average, and up to 0.9 and 1.2; the surface energy is untested."}, "notes": ["The band edges given are the crystal's own.", "Broken Si–N bonds may be left dangling, and a face that rebonds can have a far lower energy and other band edges.", "The surface stress is rough: in our test on one face of a metal, it went from 0.8 to 1.9 N/m with the mesh and the thickness.", "The cut breaks 17.4 Ba–N (2.69 to 3.16 Å) and 7.4 Si–N (1.78 to 1.79 Å) bonds per nm², for the two new faces together.", "The slab's two sides differ, so its energy and stress are their means, and any pair of numbers is in the order of the terminations.", "The slab is bare and stoichiometric. A learned potential (PET-OMat) chose its cut and starting positions, from which r²SCAN relaxed it, with its middle held. A reconstruction may have been missed.", "The remaining notes are on the crystal's structure and ground state.", "The gap in r²SCAN is typically 20 to 30% too narrow, by our tests."], "caution": "Some of these results are doubtful; see the notes after them.", "structure": {"cell": {"a": 5.784, "b": 6.968, "c": 9.387}, "sites": [["Ba", "2a", 0, 0.1201, 0], ["Ba", "2a", 0, 0.1442, 0.3676], ["Si", "2a", 0, 0.5804, 0.9072], ["Si", "2a", 0, 0.6001, 0.4712], ["Si", "2a", 0, 0.9475, 0.6903], ["Si", "4b", 0.2493, 0.6639, 0.1887], ["N", "2a", 0, 0.4235, 0.6031], ["N", "2a", 0, 0.5818, 0.0973], ["N", "2a", 0, 0.8014, 0.8386], ["N", "2a", 0, 0.8242, 0.5327], ["N", "4b", 0.2383, 0.0947, 0.6982], ["N", "4b", 0.2469, 0.554, 0.3611]], "relaxed_in": "r²SCAN", "starting_structure": "a calculated one from the Materials Project", "slab": {"atoms": 90, "thickness_A": 28.2, "surface_cell": {"a": 5.78, "b": 6.97, "gamma": 90.0}}}, "values": {"mean_surface_energy_J_per_m2": 2.01, "ionisation_energy_eV": [3.52, 3.0], "electron_affinity_eV": [0.19, -0.34], "ionisation_energy_hse06_eV": [3.72, 3.3], "electron_affinity_hse06_eV": [-0.41, -0.83], "work_function_eV": [3.43, 2.9], "mean_tensile_surface_stress_averaged_over_directions_N_per_m": 0.8, "outer_atoms_move_out_from_slab_middle_A": [{"Si": -0.14}, {"Si": -0.48}]}, "ground_state": {"method": "r²SCAN", "program": "dft", "energy_above_hull_meV_per_atom": 0, "magnetic_order": "none"}, "notes_on_the_results": {"notes": ["Relaxing moves Ba atoms by up to 1.6 Å, so the values are of a face that has rearranged, and may no longer end as it was cut.", "The slab has no gap, because its faces have states of their own or charge passes between them. Moments or a larger reconstruction could open a gap and lower the energy.", "HSE06 was run on a mesh that is coarse for a slab with no gap, so its band edges are less sure.", "HSE06 changes the step in potential across the face by 0.4 eV, far more than usual, so its band edges are less sure."]}, "run_times": {"this_property": ["The learned potential PET-OMat, first guess at the structure, which DFT may not use (30 atoms): 10 s on 4 vCPUs (Intel Xeon).", "The learned potential PET-OMat, screening and relaxations of candidate slabs, 4 runs (at most 128 atoms): from 3.2 min (1 face) to 12 min (13 faces) on 16 vCPUs (AMD EPYC), summing to 28 min.", "r²SCAN single point, 8 runs (cell with vacuum): from 14 s (60 atoms, 4 k-points) to 3.7 min (90 atoms, 80 k-points) on 16 vCPUs (AMD EPYC), summing to 10 min.", "r²SCAN single point, 3 runs: from 19 s (30 atoms, 36 k-points) to 43 s (60 atoms, 6 k-points, cell with vacuum) on 4 vCPUs (AMD EPYC), summing to 87 s.", "r²SCAN single point, 3 runs: from 23 s (30 atoms, 45 k-points) to 3.2 min (30 atoms, 560 k-points) on 4 vCPUs, summing to 4.5 min.", "r²SCAN single point (60 atoms, 80 k-points, cell with vacuum): 1.9 min on 16 vCPUs (AMD EPYC).", "r²SCAN relaxation in a fixed cell, 3 runs (60 atoms, cell with vacuum): from 41 s (9 k-points, 8 steps) to 1.7 min (6 k-points, 7 steps) on 16 vCPUs, summing to 3.5 min.", "r²SCAN relaxation in a fixed cell, 4 runs (cell with vacuum): from 24 s (60 atoms, 6 k-points, 7 steps) to 3.5 min (90 atoms, 42 k-points, 10 steps) on 16 vCPUs (AMD EPYC), summing to 5.3 min.", "HSE06 single point with band energies (30 atoms, 18 k-points, bands at 2 k-points): 20 s on 16 vCPUs (AMD EPYC).", "r²SCAN single point with band energies, 2 runs (30 atoms, bands at 1 k-point): 14 s (18 k-points) and 15 s (24 k-points) on 4 vCPUs (AMD EPYC).", "r²SCAN single point with band energies, 2 runs (90 atoms, cell with vacuum): 67 s (9 k-points, bands at 14 k-points) and 75 s (12 k-points, bands at 18 k-points) on 16 vCPUs (AMD EPYC).", "HSE06 single point, 3 runs (60 atoms, cell with vacuum): from 65 s (4 k-points) to 2.7 min (12 k-points) on 16 vCPUs (AMD EPYC), summing to 5.3 min.", "Together these used 16 vCPU-hours.", "These runs were for 3 cuts of its faces together."]}}